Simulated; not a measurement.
{"formula": "Zr4TiGa3", "space_group": "Pmm2", "property": "Bader charges", "method": {"name": "r²SCAN, with Bader's analysis of the density", "program": "our DFT code", "known_error": "In our tests on over 100 crystals, our DFT code's and VASP's mean charges of an element differed by 0.01 e in the median, and by about 0.3 e at most, in perchlorates, where our DFT code's match a calculation with all the electrons."}, "notes": ["Sites are numbered by element in the order of the structure's list, and are given only where an element's atoms differ by 0.05 e or more.", "A Bader charge is not an oxidation state: in a salt it's usually smaller, and in an alloy it also counts how the atoms share the space.", "Our own script averages the atoms' charges, and gives any maximum of the density on a bond between two like atoms of a non-metal or metalloid to those atoms.", "Electrons between the atoms, as in an electride, count as an atom's unless the density has a maximum there."], "structure": {"cell": {"a": 3.757, "b": 3.973, "c": 10.513}, "sites": [["Zr", "1a", 0, 0, 0], ["Zr", "1b", 0, 0.5, 0.2942], ["Zr", "1c", 0.5, 0, 0.4924], ["Zr", "1d", 0.5, 0.5, 0.7992], ["Ti", "1a", 0, 0, 0.7188], ["Ga", "1b", 0, 0.5, 0.5635], ["Ga", "1c", 0.5, 0, 0.2244], ["Ga", "1d", 0.5, 0.5, 0.0743]], "relaxed_in": "r²SCAN", "starting_structure": "a calculated one from the Alexandria database"}, "values": {"mean_charges_e": {"Zr": 1.11, "Ti": -0.09, "Ga": -1.45}, "charges_of_unlike_sites_e": {"Zr1": 1.19, "Zr2": 1.29, "Zr3": 1.22, "Zr4": 0.74, "Ga1": -1.82, "Ga2": -1.27, "Ga3": -1.25}, "mean_basin_volumes_Å3": {"Zr": 17.7, "Ti": 18.4, "Ga": 22.6}}, "ground_state": {"method": "r²SCAN", "program": "our DFT code", "energy_above_hull_meV_per_atom": 112, "magnetic_order": "none"}, "run_times": {"this_property": ["Our DFT code, r²SCAN single point with Bader charges (8 atoms, 616 k-points): 56 s on 4 vCPUs (Intel Xeon)."]}}